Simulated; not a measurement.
{"material": "amorphous SiO₂/largely crystalline HfO₂ with an oxide layer of 75% Ba and 25% V", "family": "dipole layers between amorphous silica and largely crystalline hafnia", "design": {"dopant": "V", "codopant": "Ba", "share": 75}, "added_cations_1e14_per_cm2": {"Ba": 5.44, "V": 1.81}, "method": "Learned potentials made this structure. NEP89 quenched the two films, and PET-MAD relaxed them, and then, with every mass set to 25 u, melted the middle of the stack at 5000 K, held it at 3200 K for 4.5 ps, cooled it to 1400 K in 9 ps and then to 100 K, and relaxed it. r²SCAN at 500 eV (PAW, Γ point, dipole correction) then relaxed it for up to 12 steps, towards 0.12 eV/Å. Atoms tagged 0 stayed where the potentials put them, and those tagged 2 moved as one body. The undoped stacks' and crystalline oxides' values were calculated beforehand in the DFT code, with the same PAW files. A threshold shift is the vacuum step of a blank, which is the same stack with a layer of HfO₂, less this stack's.", "check_against_measurements": "This method missed its check: for six elements, differences between mean shifts were 0.32 V off, where 0.25 was allowed and predicting no change gives 0.44. That supports a large change's direction, and not its size. The other quantities are unchecked. No measured shift was compared for Ba. No measured shift was compared for V.", "limits": "There is no silicon channel, gate metal or fixed charge, and the layer was put at the interface by hand. The potentials have no explicit long-range electrostatics. PET-MAD's energies favour large dipoles more than r²SCAN's do, so it probably exaggerates differences between layers. The slab's free faces can set its gap. The melt's height is fixed by an assumed volume for each oxide, which the added thickness mostly repeats.", "note": "This is one small glass. Its step scatters from glass to glass by 0.6 to 1.2 V, depending on the layer, so only the mean of many is a prediction. A state's shares are as the DFT code divides it among the atoms, and another division would give other shares.", "zero_of_the_shifts": "The blank only adds HfO₂ to HfO₂, which should shift nothing, yet its vacuum step lies 0.26 ± 0.05 V from that of the stack with no layer, for an unknown cause. So the zero of these shifts is unsure by about that much, and those from the blank were mostly more negative than the measured ones.", "threshold_shift_of_all_cells_V": {"mean": -1.229, "standard_error": 0.091, "cells": 128, "mean_from_the_stack_with_no_layer": -0.965}, "r2SCAN": {"vacuum_step_hafnia_less_silica_eV": -1.44, "slab_gap_eV": 1.545, "highest_filled_state_shares": {"O": 0.94, "Si": 0.03, "Hf": 0.01, "V": 0.0, "Ba": 0.02}, "lowest_empty_state_shares": {"O": 0.23, "Si": 0.01, "Hf": 0.0, "V": 0.75, "Ba": 0.0}, "threshold_shift_V": -0.08, "largest_force_left_eV_per_angstrom": 0.109, "dopants": {"Ba": {"effective_coordination_number": 4.94, "oxygen_bond_angstrom": 2.683, "share_of_its_oxygens_on_Si": 0.46, "share_of_its_oxygens_on_Hf": 0.46}, "V": {"effective_coordination_number": 3.75, "oxygen_bond_angstrom": 1.725, "share_of_its_oxygens_on_Si": 0.5, "share_of_its_oxygens_on_Hf": 0.0}}, "Si_O_Si_bridges": 41, "oxygens_on_one_Si": 14, "O_O_bonds": 0}, "structure_from_the_learned_potentials": {"cell_angstrom": [10.5, 10.5, 30.0], "elements": "O Si O Si O O O Si O O Si Si O O Si Si O Si O Si O O O O O O Si O O Si Si O Si O O O O O O O O O Si O Si Si Si Si O O O O O O O O Si Si O O O O Si Si O O Si O O O O Si O O Hf O Hf O O O O O O O Hf Hf O Hf O O O O O O O O O O O Hf O Hf O O O Hf Hf O Hf O Hf O O O O Hf O O O O O Hf Hf Hf O Hf O Hf O O O O O Hf Hf O Hf Hf Hf O Hf O Hf O O V O Ba O O O O Ba O O Ba Ba O Ba O V O Ba", "tags": "1001101011100111000101100011100111001000000110010111100010001011001111101211211111111112221221112222222121112221222121212221111122212112222111221111111111111111111", "positions_angstrom": [[5.908, 2.122, 9.853], [8.084, 5.656, 6.679], [2.458, 1.23, 7.875], [8.348, 4.372, 16.266], [4.087, 6.127, 10.01], [4.621, 7.228, 5.584], [2.255, 3.253, 9.915], [8.967, 0.831, 7.264], [6.607, 6.611, 12.474], [5.764, 8.37, 10.701], [2.633, 3.553, 11.42], [7.81, 8.662, 6.881], [7.625, 8.585, 8.514], [8.432, 6.86, 10.607], [5.519, 7.793, 12.198], [6.664, 9.265, 9.663], [8.011, 5.58, 8.308], [2.859, 3.557, 5.846], [8.404, 7.239, 6.352], [9.702, 6.358, 14.627], [5.014, 1.647, 7.322], [9.566, 4.808, 15.274], [10.021, 9.782, 11.038], [6.356, 9.006, 6.249], [0.539, 3.223, 8.044], [4.599, 8.04, 8.048], [5.324, 2.144, 11.349], [9.284, 4.391, 10.362], [8.348, 8.562, 12.611], [5.016, 5.669, 5.998], [3.93, 6.607, 8.474], [8.725, 0.652, 12.954], [1.202, 7.411, 9.248], [2.414, 5.094, 11.849], [9.648, 1.973, 6.315], [4.716, 5.544, 7.576], [1.456, 0.741, 10.357], [10.43, 6.488, 9.032], [6.643, 5.344, 5.914], [5.637, 10.237, 8.837], [2.336, 6.854, 8.232], [2.965, 3.714, 7.458], [6.07, 1.26, 8.469], [7.009, 4.431, 15.335], [8.174, 7.014, 12.174], [10.417, 3.417, 6.525], [4.815, 8.59, 6.518], [3.081, 6.412, 11.244], [9.85, 0.458, 8.558], [7.521, 10.211, 10.677], [5.945, 0.882, 14.875], [8.534, 2.958, 16.998], [1.857, 7.363, 10.784], [3.967, 4.629, 5.251], [7.546, 1.38, 7.822], [0.984, 8.976, 9.123], [8.64, 9.998, 11.868], [3.644, 0.997, 6.733], [3.87, 9.921, 6.303], [9.304, 4.615, 6.294], [4.224, 3.33, 11.514], [1.226, 3.705, 5.543], [9.057, 5.732, 9.569], [5.404, 4.416, 15.658], [8.76, 9.914, 6.476], [3.258, 1.998, 5.487], [0.329, 10.349, 9.702], [8.617, 7.261, 15.459], [6.36, 2.439, 12.589], [8.187, 5.354, 17.573], [3.965, 7.242, 12.319], [2.073, 2.758, 8.41], [9.833, 7.39, 18.697], [3.293, 9.042, 22.927], [8.242, 3.676, 19.093], [8.734, 7.757, 21.075], [1.541, 7.928, 23.212], [1.505, 7.745, 21.007], [0.456, 10.43, 19.617], [2.074, 3.622, 15.304], [6.992, 7.561, 19.084], [8.793, 5.219, 20.381], [3.625, 4.824, 19.645], [4.77, 5.889, 15.367], [4.904, 3.335, 19.084], [3.197, 6.552, 20.586], [5.073, 2.356, 20.986], [10.292, 0.014, 24.315], [8.54, 4.112, 24.741], [5.039, 4.112, 24.749], [5.08, 3.92, 17.139], [8.543, 1.306, 24.69], [1.544, 9.366, 24.739], [5.091, 7.252, 21.052], [6.415, 4.692, 19.716], [4.498, 10.322, 18.0], [10.291, 9.042, 22.926], [8.54, 9.364, 24.741], [5.041, 6.555, 24.692], [3.293, 5.262, 24.317], [10.288, 1.265, 22.731], [3.293, 0.011, 24.318], [1.538, 6.556, 24.684], [8.392, 2.591, 21.028], [1.537, 1.308, 24.688], [10.14, 1.505, 20.627], [0.012, 6.298, 20.442], [10.239, 2.926, 19.203], [6.792, 0.012, 24.318], [3.294, 3.792, 22.926], [8.54, 2.676, 23.215], [8.508, 0.113, 20.596], [6.787, 3.793, 22.928], [3.293, 1.265, 22.735], [5.042, 9.363, 24.745], [1.729, 3.772, 19.623], [6.786, 6.516, 22.736], [1.452, 2.328, 21.105], [6.789, 9.044, 22.925], [1.549, 5.115, 21.147], [10.291, 6.514, 22.731], [8.54, 7.927, 23.215], [6.79, 5.261, 24.319], [8.175, 7.501, 17.387], [3.269, 1.262, 14.318], [9.411, 9.171, 19.572], [3.059, 2.453, 18.758], [5.236, 8.715, 18.732], [1.544, 4.114, 24.741], [3.293, 6.515, 22.734], [5.045, 1.306, 24.694], [6.758, 2.213, 18.94], [8.543, 6.553, 24.685], [5.065, 7.876, 15.238], [7.026, 6.362, 20.65], [10.292, 3.79, 22.926], [5.041, 7.925, 23.216], [1.543, 2.676, 23.214], [10.292, 5.262, 24.314], [8.625, 9.477, 17.759], [6.691, 1.092, 20.642], [5.677, 9.947, 20.303], [5.04, 2.675, 23.218], [6.79, 1.267, 22.734], [1.696, 2.76, 12.511], [5.087, 1.761, 13.845], [0.663, 6.906, 14.724], [9.102, 3.228, 12.4], [9.125, 6.078, 13.094], [0.588, 1.443, 14.772], [5.531, 8.757, 13.49], [6.216, 8.218, 16.813], [3.064, 0.219, 20.458], [4.82, 3.342, 14.556], [3.377, 8.502, 15.731], [2.287, 9.932, 12.246], [8.474, 0.628, 15.654], [3.531, 7.717, 18.94], [2.139, 6.178, 16.566], [4.59, 0.892, 12.124], [1.875, 2.379, 14.273], [0.936, 5.394, 18.761], [2.582, 0.289, 16.801]]}, "structure_after_r2SCAN": {"cell_angstrom": [10.5, 10.5, 30.0], "elements": "O Si O Si O O O Si O O Si Si O O Si Si O Si O Si O O O O O O Si O O Si Si O Si O O O O O O O O O Si O Si Si Si Si O O O O O O O O Si Si O O O O Si Si O O Si O O O O Si O O Hf O Hf O O O O O O O Hf Hf O Hf O O O O O O O O O O O Hf O Hf O O O Hf Hf O Hf O Hf O O O O Hf O O O O O Hf Hf Hf O Hf O Hf O O O O O Hf Hf O Hf Hf Hf O Hf O Hf O O V O Ba O O O O Ba O O Ba Ba O Ba O V O Ba", "tags": "1001101011100111000101100011100111001000000110010111100010001011001111101211211111111112221221112222222121112221222121212221111122212112222111221111111111111111111", "positions_angstrom": [[5.953, 2.163, 9.806], [8.084, 5.656, 6.679], [2.458, 1.23, 7.875], [8.797, 4.245, 16.066], [4.078, 6.099, 9.998], [4.621, 7.228, 5.584], [2.332, 3.22, 9.92], [8.967, 0.831, 7.264], [6.664, 6.573, 12.479], [5.783, 8.311, 10.657], [2.754, 3.523, 11.42], [7.81, 8.662, 6.881], [7.625, 8.585, 8.514], [8.413, 6.848, 10.567], [5.564, 7.745, 12.157], [6.672, 9.261, 9.662], [8.011, 5.58, 8.308], [2.859, 3.557, 5.846], [8.404, 7.239, 6.352], [10.029, 6.289, 14.396], [5.014, 1.647, 7.322], [9.977, 4.731, 15.044], [10.024, 9.733, 11.0], [6.356, 9.006, 6.249], [0.539, 3.223, 8.044], [4.599, 8.04, 8.048], [5.426, 2.183, 11.315], [9.3, 4.373, 10.32], [8.409, 8.512, 12.604], [5.016, 5.669, 5.998], [3.93, 6.607, 8.474], [8.83, 0.593, 12.956], [1.204, 7.409, 9.252], [2.439, 5.05, 11.856], [9.648, 1.973, 6.315], [4.716, 5.544, 7.576], [1.423, 0.768, 10.34], [10.43, 6.488, 9.032], [6.643, 5.344, 5.914], [5.637, 10.237, 8.837], [2.336, 6.854, 8.232], [2.965, 3.714, 7.458], [6.07, 1.26, 8.469], [7.446, 4.267, 15.134], [8.229, 6.974, 12.14], [10.417, 3.417, 6.525], [4.815, 8.59, 6.518], [3.089, 6.379, 11.247], [9.85, 0.458, 8.558], [7.518, 10.181, 10.71], [6.251, 0.78, 14.748], [9.038, 2.831, 16.782], [1.871, 7.339, 10.783], [3.967, 4.629, 5.251], [7.546, 1.38, 7.822], [0.984, 8.976, 9.123], [8.676, 9.953, 11.865], [3.644, 0.997, 6.733], [3.87, 9.921, 6.303], [9.304, 4.615, 6.294], [4.355, 3.388, 11.499], [1.226, 3.705, 5.543], [9.062, 5.723, 9.554], [5.856, 4.289, 15.551], [8.76, 9.914, 6.476], [3.258, 1.998, 5.487], [0.321, 10.343, 9.695], [9.01, 7.181, 15.304], [6.532, 2.403, 12.493], [8.665, 5.208, 17.379], [4.014, 7.193, 12.298], [2.073, 2.758, 8.41], [10.377, 7.177, 18.48], [3.865, 8.789, 22.747], [8.793, 3.461, 18.899], [9.307, 7.511, 20.885], [2.112, 7.675, 23.032], [2.046, 7.516, 20.82], [1.045, 10.226, 19.402], [2.342, 3.456, 15.336], [7.497, 7.327, 18.918], [9.352, 4.992, 20.179], [4.189, 4.568, 19.512], [5.212, 5.764, 15.314], [5.462, 3.095, 18.93], [3.746, 6.308, 20.41], [5.649, 2.105, 20.814], [10.863, -0.238, 24.135], [9.112, 3.86, 24.561], [5.61, 3.859, 24.568], [5.658, 3.759, 17.036], [9.114, 1.054, 24.51], [2.115, 9.114, 24.559], [5.643, 7.022, 20.865], [6.98, 4.446, 19.564], [4.93, 10.071, 17.872], [10.862, 8.79, 22.746], [9.111, 9.112, 24.561], [5.612, 6.302, 24.511], [3.864, 5.009, 24.137], [10.86, 1.012, 22.55], [3.865, -0.241, 24.138], [2.11, 6.304, 24.504], [8.959, 2.358, 20.84], [2.108, 1.055, 24.507], [10.708, 1.288, 20.436], [0.566, 6.065, 20.258], [10.787, 2.684, 18.998], [7.363, -0.24, 24.137], [3.865, 3.54, 22.746], [9.111, 2.424, 23.035], [9.097, -0.122, 20.431], [7.359, 3.541, 22.748], [3.864, 1.013, 22.555], [5.613, 9.11, 24.564], [2.294, 3.541, 19.432], [7.357, 6.263, 22.555], [2.014, 2.103, 20.914], [7.36, 8.791, 22.745], [2.091, 4.877, 20.961], [10.862, 6.262, 22.551], [9.111, 7.675, 23.035], [7.361, 5.009, 24.139], [8.662, 7.342, 17.251], [3.564, 1.148, 14.337], [10.016, 8.945, 19.423], [3.621, 2.211, 18.582], [5.733, 8.493, 18.592], [2.115, 3.862, 24.561], [3.864, 6.263, 22.553], [5.616, 1.053, 24.513], [7.33, 1.968, 18.752], [9.114, 6.301, 24.505], [5.437, 7.752, 15.171], [7.582, 6.124, 20.474], [10.864, 3.538, 22.746], [5.612, 7.673, 23.036], [2.114, 2.424, 23.034], [10.864, 5.01, 24.134], [9.164, 9.296, 17.653], [7.276, 0.86, 20.468], [6.243, 9.736, 20.13], [5.612, 2.422, 23.038], [7.361, 1.015, 22.553], [1.934, 2.635, 12.531], [5.324, 1.668, 13.793], [0.996, 6.84, 14.379], [9.184, 3.167, 12.345], [9.262, 6.028, 12.95], [0.916, 1.22, 14.79], [5.62, 8.736, 13.422], [6.691, 8.115, 16.672], [3.631, -0.015, 20.31], [5.126, 3.25, 14.506], [3.747, 8.279, 15.74], [2.432, 9.939, 12.132], [8.781, 0.451, 15.611], [4.044, 7.465, 18.781], [2.431, 6.028, 16.324], [4.707, 0.907, 12.047], [2.141, 2.232, 14.287], [1.475, 5.162, 18.581], [2.906, 0.036, 16.779]]}, "run_times": ["melt and quench of 2 cells with the learned potential PET-MAD, 64 runs (163 atoms): 2,195 to 5,053 s each on 4 vCPUs (AMD EPYC, Intel Xeon).", "r²SCAN relaxation, 128 runs (163 atoms): 127 to 901 s each on 16 vCPUs (AMD EPYC, Intel Xeon).", "HSE06 single point, 4 runs (163 atoms): 440 to 866 s each on 16 vCPUs (AMD EPYC, Intel Xeon)."]}